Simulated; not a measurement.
{"formula": "La2NiIr4Ge3", "space_group": "P-4m2", "property": "Mössbauer parameters", "of": {"nucleus": "193Ir"}, "method": {"name": "r²SCAN", "program": "dft", "known_error": "These runs use the DFT code's usual PAW data, as the ground state did."}, "notes": ["The hyperfine field rests on the calculated magnetic order, leaves out its orbital and dipolar parts, which can be as large, and isn't given as a value. It has hardly been tested at this nucleus, and may be several times off.", "Spin–orbit coupling is left out, which can move the gradients at and beside Ir. In our tests it moved some heavy elements' by next to nothing, and Bi's in Bi₂Se₃ by over half.", "The gradients are those of the magnetic state, whose order, uneven filling of the orbitals or slight distortion can give a site a gradient or an asymmetry that the structure's symmetry forbids.", "Where the asymmetry is near 1, the signs and Vzz's axis say little.", "The remaining notes are on the crystal's structure and ground state.", "r²SCAN can give a metal moments that are too large, or that the real one lacks, and can choose the wrong order."], "caution": "The crystal's structure or ground state is in some doubt; see the notes after the results.", "structure": {"cell": {"a": 4.22, "c": 10.278}, "sites": [["La", "2g", 0, 0.5, 0.243], ["Ni", "1a", 0, 0, 0], ["Ir", "1c", 0.5, 0.5, 0.5], ["Ir", "1d", 0, 0, 0.5], ["Ir", "2g", 0, 0.5, 0.8706], ["Ge", "1b", 0.5, 0.5, 0], ["Ge", "2g", 0, 0.5, 0.6293]], "relaxed_in": "r²SCAN", "starting_structure": "a calculated one from the Alexandria database"}, "values": {"sites": {"Ir1": {"isomer_shift_mm_per_s": -0.42, "quadrupole_splitting_mm_per_s": 1.67, "Vzz_1e21_V_per_m2": 10.8, "asymmetry": 0, "Vzz_axis": "along c", "contact_hyperfine_field_T": null}, "Ir2": {"isomer_shift_mm_per_s": -0.51, "quadrupole_splitting_mm_per_s": 1.66, "Vzz_1e21_V_per_m2": 10.7, "asymmetry": 0, "Vzz_axis": "along c", "contact_hyperfine_field_T": null}, "Ir3": {"isomer_shift_mm_per_s": 0.93, "quadrupole_splitting_mm_per_s": -2.49, "Vzz_1e21_V_per_m2": -14.1, "asymmetry": 0.96, "Vzz_axis": "along c (towards a neighbouring Ge)", "contact_hyperfine_field_T": null}}, "mean_isomer_shift_mm_per_s": 0.23}, "ground_state": {"method": "r²SCAN", "program": "dft", "energy_above_hull_meV_per_atom": 28, "magnetic_order": "antiferromagnetic", "kind_of_order_is_decided_in_this_method": false}, "notes_on_the_results": {"notes": ["The parameters are for atoms at rest. Velocities are for the γ ray of 73 keV. The splitting has the sign of eQVzz, for the ground level's tabulated quadrupole moment Q of +751 mb (Stone, IAEA, INDC(NDS)-0833, 2021). A site's number counts its element's sites in the structure's order.", "At Ir1 the calculation gives a contact hyperfine field of zero.", "At Ir2 the calculation gives a contact hyperfine field of zero.", "At Ir3 the calculation gives a contact hyperfine field of size 12.9 T.", "By Löwdin's projections in the DFT code, Ir1's d orbitals hold 8.07 electrons, and dxy + dx²−y² − (dxz + dyz)/2 − dz² is −0.17, with z along the axis of Vzz; Ir2's d orbitals hold 8.08 electrons, and dxy + dx²−y² − (dxz + dyz)/2 − dz² is −0.19, with z along the axis of Vzz; Ir3's d orbitals hold 8.14 electrons, and dxy + dx²−y² − (dxz + dyz)/2 − dz² is +0.03, with z along the axis of Vzz. These counts move charge from anions to cations, so they compare only between sites with like neighbours, and to about 0.03 electron. A positive imbalance makes Vzz more positive, but uneven p orbitals, which aren't counted, often outweigh it.", "The isomer shift is against Ir metal, from the density at the nucleus by a straight line that is fitted to the measured shifts of 7 sites. So few sites make the known error itself unsure, and five of them are complex ions, which we calculated in salts of our own choice.", "The remaining notes are on the crystal's structure and ground state.", "The magnetic order is undecided, since the lowest states are too close to rank with confidence."]}, "run_times": {"this_property": ["r²SCAN single point with electric field gradients (20 atoms, 484 k-points, spin-polarised): 3.5 min on 16 vCPUs (Intel Xeon).", "r²SCAN single point with electric field gradients on a coarser k-mesh as a check (20 atoms, 288 k-points, spin-polarised): 4.2 min on 16 vCPUs (Intel Xeon).", "r²SCAN single point (20 atoms, 288 k-points, spin-polarised): 93 s on 16 vCPUs (AMD EPYC).", "Together these used 2.5 vCPU-hours."]}}